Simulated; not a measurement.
{"formula": "CrCoIr6", "space_group": "P-6m2", "property": "magnetic ground state among collinear orders", "method": {"name": "r²SCAN", "program": "dft", "known_error": "On metals of V to Ni other than oxides and halides in our tests, it told rightly whether a magnet has a net moment or is an antiferromagnet in 82 of 96, made strong magnets' net moments 14% too large on average, and gave moments to 13 of 22 that have no magnetic order. Its competing phases and elements may have used any of our builds. Put on one zero, their energies agreed within 0.13 meV per atom in nine of ten, but about one magnetic run in fifty ended in another state."}, "notes": ["The moments are spins alone, and a site's is that within a sphere whose radius is about 0.4 of its atom's shortest bond.", "A label such as Ir1 counts that element's sites, in the structure's order.", "The values with spin–orbit coupling rest on a further run, with no atom moved and the spins started along c. All the others leave it out.", "Moments that are too large can reverse the polarisation's sign, as they do in iron.", "r²SCAN puts the magnetic metals Cr, Fe and Co too low in energy beside many of their compounds, so one that has been made can seem unstable, most of all where that element is among its competing phases.", "In our tests r²SCAN made most magnetic metals' net moments too large, a few by over half. A weak moment can be several times too large, and even a large one may not be real."], "caution": "Some of these results are doubtful; see the notes after them.", "structure": {"cell": {"a": 5.412, "c": 4.307}, "sites": [["Cr", "1a", 0, 0, 0], ["Co", "1d", "1/3", "2/3", 0.5], ["Ir", "3j", 0.4975, 0.5025, 0], ["Ir", "3k", 0.8344, 0.1656, 0.5]], "relaxed_in": "r²SCAN", "starting_structure": "a calculated one from the Open Quantum Materials Database"}, "values": {"magnetic_order": "ferrimagnetic", "kind_of_order_is_decided_in_this_method": true, "net_moment_μB_per_formula_unit": 2.41, "magnetisation_T": 0.26, "site_moments_μB": {"Cr": -2.08, "Co": 2.18, "Ir1": 0.4, "Ir2": 0.42}, "spin_polarisation_at_fermi_level_percent": -22, "with_spin_orbit": {"sizes_of_spin_moments_μB": {"Cr": 2.12, "Co": 2.14, "Ir": 0.39}, "net_spin_moment_μB_per_formula_unit": 2.23}, "without_it_on_the_same_k_points": {"sizes_of_spin_moments_μB": {"Cr": 2.12, "Co": 2.18, "Ir": 0.42}, "net_spin_moment_μB_per_formula_unit": 2.4}, "list_of_orders": [{"order": "the ground state's order (spins opposed in all of the Co–Cr pairs at 3.79 Å, none of the Cr–Cr pairs at 4.30 Å and none at 5.40 Å)", "energy_meV_per_magnetic_atom": -60}, {"order": "spins opposed in half of the Co–Cr pairs at 3.79 Å, none of the Cr–Cr pairs at 4.30 Å and none at 5.40 Å", "energy_meV_per_magnetic_atom": -23}, {"order": "spins opposed in half of the Co–Cr pairs at 3.79 Å, all of the Cr–Cr pairs at 4.30 Å and none at 5.40 Å", "energy_meV_per_magnetic_atom": -0.6}, {"order": "parallel spins", "energy_meV_per_magnetic_atom": 0}]}, "ground_state": {"method": "r²SCAN", "program": "dft", "energy_above_hull_meV_per_atom": 57}, "notes_on_the_results": {"notes": ["By their coarse meshes of k-points, the list's energies can be several meV off.", "The polarisation is averaged over about 0.1 eV, and is negative since it favours the minority spin.", "Spins are opposed in all of the Co–Cr pairs at 3.79 Å and in none of the Co–Co pairs at 4.31 Å.", "This is the lowest state found from 14 collinear starts. The list's distances and energies, per Cr or Co atom, are from rougher runs with fewer k-points, on the structure relaxed from parallel spins. With the two compared states relaxed and with the full k-points, this state lies 70 meV per Cr or Co atom below parallel spins. The list leaves out further states, from +9.2 up."]}}